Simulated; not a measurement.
{"formula": "Bi6SnO12", "space_group": "R-3", "property": "Bader charges", "method": {"name": "r²SCAN, with Bader's analysis of the density", "program": "our DFT code", "known_error": "In our tests on over 100 crystals, our DFT code's and VASP's mean charges of an element differed by 0.01 e in the median, and by about 0.3 e at most, in perchlorates, where our DFT code's match a calculation with all the electrons."}, "notes": ["A Bader charge is not an oxidation state: in a salt it's usually smaller, and in an alloy it also counts how the atoms share the space.", "Our own script averages the atoms' charges, and gives any maximum of the density on a bond between two like atoms of a non-metal or metalloid to those atoms.", "Electrons between the atoms, as in an electride, count as an atom's unless the density has a maximum there.", "The values leave out spin–orbit coupling.", "The remaining notes are on the crystal's structure and ground state.", "Without a U, r²SCAN can turn an insulating oxide or halide with moments into a metal.", "r²SCAN can give a metal moments that are too large, or that the real one lacks, and can choose the wrong order."], "caution": "The crystal's structure or ground state is in some doubt; see the notes after the results.", "values": {"mean_charges_e": {"Bi": 2.03, "Sn": 2.57, "O": -1.23}, "mean_basin_volumes_Å3": {"Bi": 17.6, "Sn": 10.2, "O": 14.3}}, "structure": {"cell": {"a": 10.21, "c": 9.534}, "sites": [["Bi", "18f", 0.0478, 0.2482, 0.6634], ["Sn", "3a", 0, 0, 0], ["O", "18f", 0.0387, 0.2078, 0.385], ["O", "18f", 0.0458, 0.1911, 0.8851]], "relaxed_in": "r²SCAN", "starting_structure": "a calculated one from the Alexandria database"}, "ground_state": {"method": "r²SCAN", "program": "our DFT code", "energy_above_hull_meV_per_atom": 96, "magnetic_order": "ferromagnetic", "kind_of_order_is_decided_in_this_method": false}, "notes_on_the_results": {"notes": ["The remaining notes are on the crystal's structure and ground state.", "The magnetic order is undecided, since the lowest states are too close to rank with confidence.", "The ground state's Fermi level lies about 0.4 eV below a gap of about 2.8 eV, with 2 holes between them for every 19 atoms.", "By the formula's charges, its Bi has a partly filled s shell, so in the real crystal those ions may split into two valences, and have no moments. In our tests the lowest forms of BaBiO₃, SrBiO₃ and BiO₂ had two Bi sites and no moments."]}, "run_times": {"this_property": ["Our DFT code, r²SCAN single point with Bader charges (19 atoms, 325 k-points, spin-polarised): 41 s on 16 vCPUs (AMD EPYC)."]}}